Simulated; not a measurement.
{"formula": "Sr2CuTeO6", "space_group": "I4/m", "property": "shifts of the vibrations at Γ with pressure", "method": {"name": "harmonic modes at Γ, from force constants by displacements in r²SCAN, in cells with 2% less and more volume, with the shape and atoms relaxed, in the same magnetic order", "program": "The DFT code, with our own scripts for the modes and their slopes", "known_error": "We haven't tested a magnet's slopes against measurement, but in 14 insulators without moments, half of 62 measured slopes, all under 10 cm⁻¹ per GPa, were met within 0.4."}, "notes": ["A Grüneisen parameter is −d ln ν/d ln V, and a slope is that times the frequency over the bulk modulus, both at zero pressure and 0 K.", "In our tests, two codes' Grüneisen parameters differed by up to 0.15 for lines above 170 cm⁻¹, and mostly by up to 0.4 for those from 90 to 150, and none under 90 was compared. For a line near 90 cm⁻¹ that pressure softens fast, they were −5.9 and −4.4.", "Polar modes are taken at their transverse frequencies.", "The magnetic order lowers the symmetry, and so splits some lines. Their means are given.", "The values leave out spin–orbit coupling.", "The remaining notes are on the crystal's structure and ground state.", "r²SCAN can choose the wrong magnetic order, or give one to a crystal that really has none."], "caution": "The crystal's structure or ground state is in some doubt; see the notes after the results.", "structure": {"cell": {"a": 5.415, "c": 8.564}, "sites": [["Sr", "4d", 0, 0.5, 0.25], ["Cu", "2a", 0, 0, 0], ["Te", "2b", 0, 0, 0.5], ["O", "4e", 0, 0, 0.2762], ["O", "8h", 0.2017, 0.3025, 0]], "relaxed_in": "r²SCAN", "starting_structure": "a measured one from the Crystallography Open Database"}, "values": {"highest_mode_slope_cm-1_per_GPa": 6.0, "highest_mode_gruneisen_parameter": 1.09, "least_gruneisen_parameter_of_modes_from_50_cm-1": 0.58, "modes": [{"frequency_cm-1": 89, "symmetry": "Eg", "allowed_in": "Raman", "gruneisen_parameter": 6.2, "slope_cm-1_per_GPa": 4.2, "kinetic_energy_and_motion": "O 99%"}, {"frequency_cm-1": 132, "symmetry": "Bg", "allowed_in": "Raman", "gruneisen_parameter": 3.3, "slope_cm-1_per_GPa": 3.3, "kinetic_energy_and_motion": "Sr 100%"}, {"frequency_cm-1": 143, "symmetry": "Eu", "allowed_in": "infrared", "gruneisen_parameter": 2.4, "slope_cm-1_per_GPa": 2.6, "kinetic_energy_and_motion": "Sr 62%, Te 16%"}, {"frequency_cm-1": 148, "symmetry": "Eg", "allowed_in": "Raman", "gruneisen_parameter": 1.7, "slope_cm-1_per_GPa": 1.9, "kinetic_energy_and_motion": "Sr 99%"}, {"frequency_cm-1": 158, "symmetry": "Au", "allowed_in": "infrared", "gruneisen_parameter": 1.9, "slope_cm-1_per_GPa": 2.4, "kinetic_energy_and_motion": "Cu 57%, Sr 40%"}, {"frequency_cm-1": 159, "symmetry": "Au", "allowed_in": "infrared", "gruneisen_parameter": 3.4, "slope_cm-1_per_GPa": 4.1, "kinetic_energy_and_motion": "O 29%, Cu 28%, Sr 22%"}, {"frequency_cm-1": 229, "symmetry": "Ag", "allowed_in": "Raman", "gruneisen_parameter": 0.79, "slope_cm-1_per_GPa": 1.4, "kinetic_energy_and_motion": "O 100%"}, {"frequency_cm-1": 241, "symmetry": "Eu", "allowed_in": "infrared", "gruneisen_parameter": 1.36, "slope_cm-1_per_GPa": 2.5, "kinetic_energy_and_motion": "Cu 51%, O 40%"}, {"frequency_cm-1": 270, "symmetry": "Bu", "allowed_in": "neither Raman nor infrared", "gruneisen_parameter": 1.58, "slope_cm-1_per_GPa": 3.3, "kinetic_energy_and_motion": "O 100%"}, {"frequency_cm-1": 305, "symmetry": "Eu", "allowed_in": "infrared", "gruneisen_parameter": 1.02, "slope_cm-1_per_GPa": 2.4, "kinetic_energy_and_motion": "O 83%, Cu 16%"}, {"frequency_cm-1": 350, "symmetry": "Au", "allowed_in": "infrared", "gruneisen_parameter": 0.58, "slope_cm-1_per_GPa": 1.6, "kinetic_energy_and_motion": "O 63%, Te 36%"}, {"frequency_cm-1": 362, "symmetry": "Eu", "allowed_in": "infrared", "gruneisen_parameter": 0.72, "slope_cm-1_per_GPa": 2.0, "kinetic_energy_and_motion": "O 52%, Te 41%"}, {"frequency_cm-1": 401, "symmetry": "Eg", "allowed_in": "Raman", "gruneisen_parameter": 0.78, "slope_cm-1_per_GPa": 2.4, "kinetic_energy_and_motion": "O 100%"}, {"frequency_cm-1": 428, "symmetry": "Bg", "allowed_in": "Raman", "gruneisen_parameter": 0.73, "slope_cm-1_per_GPa": 2.4, "kinetic_energy_and_motion": "O 100%"}, {"frequency_cm-1": 548, "symmetry": "Bg", "allowed_in": "Raman", "gruneisen_parameter": 1.48, "slope_cm-1_per_GPa": 6.3, "kinetic_energy_and_motion": "O 100%; stretches Te–O and Cu–O"}, {"frequency_cm-1": 579, "symmetry": "Ag", "allowed_in": "Raman", "gruneisen_parameter": 0.94, "slope_cm-1_per_GPa": 4.2, "kinetic_energy_and_motion": "O 100%; stretches Te–O"}, {"frequency_cm-1": 639, "symmetry": "Au", "allowed_in": "infrared", "gruneisen_parameter": 0.98, "slope_cm-1_per_GPa": 4.9, "kinetic_energy_and_motion": "O 86%; stretches Te–O"}, {"frequency_cm-1": 641, "symmetry": "Eu", "allowed_in": "infrared", "gruneisen_parameter": 1.5, "slope_cm-1_per_GPa": 7.5, "kinetic_energy_and_motion": "O 94%; stretches Te–O and Cu–O"}, {"frequency_cm-1": 711, "symmetry": "Ag", "allowed_in": "Raman", "gruneisen_parameter": 1.09, "slope_cm-1_per_GPa": 6.0, "kinetic_energy_and_motion": "O 100%; stretches Te–O and Cu–O"}], "bulk_modulus_GPa": 129, "percent_change_of_axes_for_1_percent_of_volume": {"a": 0.22, "c": 0.55}}, "ground_state": {"method": "r²SCAN", "program": "dft", "energy_above_hull_meV_per_atom": 0, "magnetic_order": "antiferromagnetic"}, "notes_on_the_results": {"notes": ["A separate calculation of its harmonic spectrum, by frozen waves, found no imaginary mode at its own wavevectors.", "The remaining notes are on the crystal's structure and ground state.", "Without a U, the gap in r²SCAN of a compound with moments on an open d shell can be several times too narrow."]}, "run_times": {"this_property": ["r²SCAN relaxation in a fixed cell, 7 runs (20 atoms, 150 k-points, spin-polarised): from 14 s (2 steps) to 34 s (4 steps) on 16 vCPUs (AMD EPYC), summing to 2.7 min.", "r²SCAN finite-difference Γ-point phonons with their ground state, 3 runs (20 atoms, 96 k-points, spin-polarised): 3.7 to 9.7 min each on 16 vCPUs (AMD EPYC), summing to 19 min.", "Together these used 5.7 vCPU-hours."]}}